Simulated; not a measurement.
{"formula": "Ba4CuNb3O12", "space_group": "Im-3m", "property": "band gap", "method": {"name": "HSE06, without phonons or spin–orbit coupling, but for the values that name the coupling", "program": "dft", "known_error": "In our tests on nine compounds of Cu with an early transition metal, HSE06 was usually too wide, by 0.3 eV on average, and in two such oxides of Ag it was within 0.25."}, "notes": ["Whether the gap is direct is left open, since the calculated cell is nearly 4 copies of a smaller one, whose bands it folds together.", "The change that spin–orbit coupling makes to the gap is from HSE06 made self-consistent with it.", "The remaining notes are on the crystal's structure and ground state.", "r²SCAN binds monovalent Cu in oxides too weakly against divalent Cu and the metal, by about 0.1 eV for each Cu atom in our test against measurement. So it makes Cu₂O unstable against CuO and Cu, though the real one is stable."], "structure": {"cell": {"a": 8.24}, "sites": [["Ba", "8c", 0.25, 0.25, 0.25], ["Cu", "2a", 0, 0, 0], ["Nb", "6b", 0, 0.5, 0.5], ["O", "12d", 0.25, 0, 0.5], ["O", "12e", 0.2681, 0, 0]], "relaxed_in": "r²SCAN", "starting_structure": "a calculated one from the Alexandria database"}, "values": {"band_gap_eV": 1.24, "gap_type": null, "least_direct_gap_eV": null, "band_gap_with_spin_orbit_eV": 1.19}, "ground_state": {"method": "r²SCAN", "program": "dft", "energy_above_hull_meV_per_atom": 67, "band_gap_eV": 0.2, "magnetic_order": "none"}, "run_times": {"this_property": ["HSE06 single point (20 atoms, 4×4×4 k-mesh): 23 s on 16 vCPUs (AMD EPYC).", "r²SCAN+SOC single point with band energies (20 atoms, 4×4×4 k-mesh, with a search for the band edges over many further k-points): 14 s on 16 vCPUs (AMD EPYC).", "HSE06+SOC single point (20 atoms, 4×4×4 k-mesh): 1.8 min on 32 vCPUs (AMD EPYC).", "Together these used 67 vCPU-minutes."]}}